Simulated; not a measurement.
{"formula": "CaMgSi", "space_group": "Pnma", "property": "relaxed structure and ground state", "method": {"name": "OFR2", "program": "VASP 6.6.1", "in_general": "The crystal is relaxed with density functional theory in VASP, a plane-wave PAW code, using OFR2, a meta-GGA functional that takes the density's Laplacian in place of the orbitals' kinetic energy, with spin. DFT starts from a learned potential's guess (PET-MAD or PET-OMat) where that lies near the starting structure, and from the starting structure too where the guess goes far. A few collinear magnetic orders are tried wherever a moment survives, and the relaxation keeps the starting symmetry unless such an order lowers it. All this is at 0 K, for perfectly ordered crystals, without zero-point energy, spin–orbit coupling, a Hubbard U or long-range dispersion forces. VASP gives the energies, forces and stresses, and our own optimiser moves the atoms and the cell, with the stress corrected for the finite cutoff. In our tests 14 of 17 magnets with up to four atoms gave a result, for 4 to 38 core-hours each, and most larger ones hadn't after three hours on 16 CPUs. Its stress missed its energy's slope by enough to move the volumes of elemental H, Mn and Fe by 4 to 5%, and its forces on Zr were noisy by up to 0.08 eV/Å. Two elements that it doesn't take here converged in it to energies that seem too low by over 0.1 eV per atom, and a compound could do the same.", "caveats": ["In our tests this functional took one or more elements, which it isn't run on, to energies that seem too low by over 0.1 eV per atom. A compound could do the same."]}, "values": {"volume_Å3_per_atom": 22.36, "density_g_per_cm3": 2.29, "formation_energy_eV_per_atom": -0.475, "band_gap_eV": 0.0, "magnetic_order": "none"}, "structure": {"cell": {"a": 7.414, "b": 4.39, "c": 8.244}, "sites": [["Ca", "4c", 0.0196, 0.25, 0.1802], ["Mg", "4c", 0.1435, 0.25, 0.5629], ["Si", "4c", 0.2701, 0.25, 0.884]], "relaxed_in": "OFR2", "starting_structure": "a measured one from the Crystallography Open Database", "before_relaxation": {"space_group": "Pnma", "cell": {"a": 7.475, "b": 4.427, "c": 8.315}, "sites": [["Ca", "4c", 0.0194, 0.25, 0.1808], ["Mg", "4c", 0.1442, 0.25, 0.5638], ["Si", "4c", 0.2707, 0.25, 0.8856]]}}, "measured": ["Measured at an unlisted temperature: a = 7.475 Å, b = 4.427 Å and c = 8.315 Å (Whalen et al., Chemistry of Materials, 2010; COD 4000954). The relaxed volume is 2.5% smaller. In the measured cell, the relaxed fractional coordinates put every atom within 0.02 Å of its measured place."], "notes_on_the_results": {"notes": ["Relaxed CaMgSi: space group Pnma, 12 atoms in the primitive cell, 22.36 Å³ per atom, 2.29 g/cm³", "Neighbours: Ca has 5 Si (1 at 3.07, 2 at 3.12 and 2 at 3.17 Å), 6 Mg at 3.28 to 3.46 Å and 2 Ca at 3.71 Å. Mg has 4 Si (2 at 2.72, 1 at 2.80 and 1 at 2.81 Å), 2 Mg at 3.23 Å and 6 Ca at 3.28 to 3.46 Å. Si has 4 Mg (2 at 2.72, 1 at 2.80 and 1 at 2.81 Å) and 5 Ca (1 at 3.07, 2 at 3.12 and 2 at 3.17 Å).", "Formation energy: −0.475 eV per atom, from fcc Ca (space group Fm-3m), hcp Mg (space group P6_3/mmc) and Si (space group Fd-3m).", "Magnetism: no moments survive from a start with parallel spins.", "Band gap (OFR2): none, or under 0.05 eV, as the valence and conduction bands touch or nearly do. They are at most 0.04 eV apart, and the search goes no further. The density of states at the Fermi level, averaged over about 0.1 eV, is under 0.02 per eV per atom."]}, "run_times": {"this_calculation": ["VASP, OFR2 single point (12 atoms, 24 k-points, spin-polarised, light settings): 7.3 min on 4 vCPUs (AMD EPYC).", "VASP, OFR2 single point (12 atoms, 168 k-points): 12 min on 16 vCPUs (AMD EPYC).", "The learned potential PET-OMat, finite-difference Hessian to precondition DFT's relaxation (12 atoms): 9 s on 4 vCPUs (Intel Xeon).", "VASP, OFR2 relaxation (12 atoms, 72 k-points, 3 steps): 9.7 min on 16 vCPUs (AMD EPYC).", "VASP, OFR2 single point with band energies (12 atoms, 168 k-points, bands at 403 k-points): 16 min on 16 vCPUs (AMD EPYC).", "Together these used 11 vCPU-hours."]}}